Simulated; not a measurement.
{"formula": "CrFe2Pt8", "space_group": "C2/m", "property": "Bader charges", "method": {"name": "r²SCAN, with Bader's analysis of the density", "program": "our DFT code", "known_error": "In our tests on over 100 crystals, our DFT code's and VASP's mean charges of an element differed by 0.01 e in the median, and by about 0.3 e at most, in perchlorates, where our DFT code's match a calculation with all the electrons."}, "notes": ["Sites are numbered by element in the order of the structure's list, and are given only where an element's atoms differ by 0.05 e or more.", "A Bader charge is not an oxidation state: in a salt it's usually smaller, and in an alloy it also counts how the atoms share the space.", "Our own script averages the atoms' charges, and gives any maximum of the density on a bond between two like atoms of a non-metal or metalloid to those atoms.", "Electrons between the atoms, as in an electride, count as an atom's unless the density has a maximum there.", "The values leave out spin–orbit coupling.", "The remaining notes are on the crystal's structure and ground state.", "r²SCAN puts the magnetic metals Cr, Fe and Co too low in energy beside many of their compounds, so one that has been made can seem unstable, most of all where that element is among its competing phases.", "r²SCAN can give a metal moments that are too large, or that the real one lacks, and can choose the wrong order."], "structure": {"cell": {"a": 13.923, "b": 3.92, "c": 6.194, "beta": 106.55}, "sites": [["Cr", "2a", 0, 0, 0], ["Fe", "4i", 0.2752, 0, 0.3524], ["Pt", "4i", 0.0982, 0, 0.4571], ["Pt", "4i", 0.1809, 0, 0.9176], ["Pt", "4i", 0.3572, 0, 0.7993], ["Pt", "4i", 0.4537, 0, 0.2696]], "relaxed_in": "r²SCAN", "starting_structure": "a calculated one from the Alexandria database"}, "values": {"mean_charges_e": {"Cr": 1.18, "Fe": 0.96, "Pt": -0.39}, "charges_of_unlike_sites_e": {"Pt1": -0.4, "Pt2": -0.37, "Pt3": -0.45, "Pt4": -0.33}, "mean_basin_volumes_Å3": {"Cr": 9.6, "Fe": 9.6, "Pt": 16.7}}, "ground_state": {"method": "r²SCAN", "program": "our DFT code", "energy_above_hull_meV_per_atom": 47, "magnetic_order": "ferrimagnetic"}, "run_times": {"this_property": ["Our DFT code, r²SCAN single point with Bader charges (11 atoms, 600 k-points, spin-polarised): 1.9 min on 16 vCPUs (Intel Xeon)."]}}